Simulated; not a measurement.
{"formula": "SnOF2", "space_group": "P2_1", "property": "elastic stiffness", "method": {"name": "r²SCAN, from the stresses under strains of about 1% with the atoms relaxed, at 0 K", "program": "dft", "known_error": "In our tests of r²SCAN on semiconductors and insulators without moments, the bulk modulus was typically 6% from the measured one (167 crystals), and the shear modulus 4%, mostly too high (57)."}, "notes": ["The constants are the independent ones, in Voigt's notation, with x along a and y in the plane of a and b.", "The first three moduli are a polycrystal's, as Hill's means of Reuss's and Voigt's bounds, and they give the sound speeds and the Debye temperature. The hydrostatic bulk modulus is a single crystal's, in the limit of zero pressure. The minimum conductivity is Cahill's estimate of what vibrations alone would carry in the same solid fully disordered, at high temperature, and isn't the crystal's.", "An elastically stable crystal can still have unstable vibrations.", "The values leave out spin–orbit coupling.", "The remaining notes are on the crystal's structure and ground state.", "The gap of an oxide of Zn, Cd, In or tetravalent Sn in r²SCAN is often half the real one."], "values": {"bulk_modulus_GPa": 86.0, "shear_modulus_GPa": 45.0, "young_modulus_GPa": 115, "poisson_ratio": 0.28, "elastically_stable": true, "elastic_constants_GPa": {"C11": 122, "C12": 54.3, "C13": 68.7, "C22": 173, "C23": 64.2, "C33": 156, "C44": 39.4, "C55": 38.3, "C66": 71.5, "C15": 15.6, "C25": 18.5, "C35": 24.7, "C46": -0.6}, "density_g_per_cm3": 5.72, "hydrostatic_bulk_modulus_GPa": 80.4, "bulk_modulus_bounds_GPa": [80.4, 91.7], "shear_modulus_bounds_GPa": [42.6, 47.4], "universal_anisotropy_index": 0.7, "bulk_over_shear_modulus": 1.91, "young_moduli_along_x_y_z_GPa": [87.1, 137, 104], "linear_compressibilities_along_x_y_z_per_TPa": [5.42, 3.41, 3.61], "longitudinal_sound_speed_km_per_s": 5.05, "transverse_sound_speed_km_per_s": 2.81, "mean_sound_speed_km_per_s": 3.12, "debye_temperature_K": 400, "minimum_lattice_thermal_conductivity_W_per_m_K": 1.1}, "measured": ["Measured on SnOF2 (cubic): density 4.77 g/cm³."], "structure": {"cell": {"a": 4.975, "b": 7.377, "c": 5.576, "beta": 101.3}, "sites": [["Sn", "2a", -0.0046, 0, 0.1776], ["Sn", "2a", 0.4702, 0.2118, 0.5755], ["O", "2a", 0.2015, 0.282, 0.7665], ["O", "2a", 0.3336, 0.9536, 0.4592], ["F", "2a", 0.2017, 0.2485, 0.2446], ["F", "2a", 0.2265, 0.6347, 0.6085], ["F", "2a", 0.2335, 0.9333, 0.9603], ["F", "2a", 0.2707, 0.6013, 0.1252]], "relaxed_in": "r²SCAN", "starting_structure": "a calculated one from the Open Quantum Materials Database"}, "ground_state": {"method": "r²SCAN", "program": "dft", "energy_above_hull_meV_per_atom": 111, "magnetic_order": "none"}, "run_times": {"this_property": ["r²SCAN relaxation in a fixed cell for the elastic constants, 9 runs (16 atoms, 84 k-points): from 11 s to 32 s (both of those: 5 steps) on 16 vCPUs, summing to 3.2 min."]}}